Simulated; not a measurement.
{"formula": "Sr6ZnTc2O12", "space_group": "C2/m", "property": "orbital make-up of the electronic states", "method": {"name": "r²SCAN, with Löwdin's projections of the states", "program": "our DFT code", "known_error": "In our tests on 61 crystals, our DFT code and VASP agreed within 0.05 eV on a centre and 1 point on a share nine times in ten, but another choice of orbitals often changes a share by 10 to 60% of itself, and typically moves a centre by 0.1 eV, or by 0.3 for an early metal's d and 0.7 for a metal's p."}, "notes": ["Our DFT code projects the states on free atoms' orbitals, made orthogonal by Löwdin's method, and our own script averages over energy, so counts and shares are approximate.", "A shell's centre is the mean energy of the middle 80% of its filled states, over all its element's atoms, and its marks are the means around their 10% and 90% points. Its count includes its share of the bonds, so a formally empty shell has one too.", "What a shell has below the lowest energy that is counted, as in the 2s bands of N, O and F, is left out, so its count can be short.", "In our tests against measurement (in arXiv:1505.05245 and arXiv:2007.11150), r²SCAN put the d states of Zn and Cd 1.6 to 3.2 eV too high.", "Energies are from the valence-band top, and states are counted down to −12 eV, or −17 for Zn 3d. A shell may have gaps between its marks, so its centre is a mean and needn't be a level. Weight in a distant band can pull a mark far out, and the centre too.", "The shares of the highest filled and the lowest empty state are means over any states that are degenerate with them. Those within 0.3 eV can differ, since a flatter band nearby can outweigh that state.", "The rest of the states lies in shells that aren't named, such as most elements' outer s, or in no orbital, as between the atoms. Most metals' empty p shells aren't projected on, so their neighbours' counts and shares take in part of that weight.", "The empty d shell of Sr is projected on for the shares, and not for the counts.", "The d shell of Sr is wide enough to take in part of the neighbours' states, so its weight in the filled states can be too high.", "The remaining notes are on the crystal's structure and ground state.", "r²SCAN can choose the wrong magnetic order, or give one to a crystal that really has none."], "caution": "The crystal's structure or ground state is in some doubt; see the notes after the results.", "structure": {"cell": {"a": 16.614, "b": 5.532, "c": 6.925, "beta": 113.55}, "sites": [["Sr", "4i", 0.1109, 0, 0.7069], ["Sr", "4i", 0.2071, 0, 0.2951], ["Sr", "4i", 0.4514, 0, 0.7116], ["Zn", "2a", 0, 0, 0], ["Tc", "4i", 0.3325, 0, 0.0013], ["O", "4e", 0.25, 0.25, 0], ["O", "4i", 0.0561, 0, 0.3322], ["O", "4i", 0.2798, 0, 0.6822], ["O", "4i", 0.3855, 0, 0.3175], ["O", "8j", 0.0877, 0.2596, 0.0007]], "relaxed_in": "r²SCAN", "starting_structure": "a guess, made by putting other elements into another crystal's structure, and relaxing or resizing it with learned potentials"}, "values": {"filled_shells": {"Zn 3d": {"electrons_per_atom": 9.9, "centre_eV": -5.09, "lower_mark_eV": -6.2, "upper_mark_eV": -2.6}, "Tc 4d": {"electrons_per_atom": 4.6, "centre_eV": -4.44, "lower_mark_eV": -7.1, "upper_mark_eV": -0.2}, "O 2p": {"electrons_per_atom": 5.1, "centre_eV": -3.17, "lower_mark_eV": -6.1, "upper_mark_eV": -1.4}}, "shares_within_0.3_eV_of_the_valence_band_top_percent": {"Tc 4d": 51, "O 2p": 42, "Sr 4d": 4, "the rest": 2}, "shares_within_0.3_eV_of_the_conduction_band_bottom_percent": {"Tc 4d": 57, "O 2p": 36, "Sr 4d": 4, "the rest": 2}, "shares_of_the_highest_filled_state_percent": {"O 2p": 48, "Tc 4d": 47, "Sr 4d": 3, "the rest": 2}, "shares_of_the_lowest_empty_state_percent": {"Tc 4d": 61, "O 2p": 33, "Sr 4d": 3, "Zn 3d": 1, "the rest": 3}}, "ground_state": {"method": "r²SCAN", "program": "our DFT code", "energy_above_hull_meV_per_atom": 0, "magnetic_order": "antiferromagnetic"}, "notes_on_the_results": {"notes": ["The remaining notes are on the crystal's structure and ground state.", "In its magnetic order, a distortion strains the crystal by up to 1.0% and shifts atoms by up to 0.02 Å, which is averaged out in the structure that is given.", "Without a U, the gap in r²SCAN of a compound with moments on an open d shell can be several times too narrow."]}, "run_times": {"this_property": ["Our DFT code, r²SCAN single point with density of states, 2 runs (42 atoms, 4×4×4 k-mesh, 448-point k-mesh for the density of states, spin-polarised): 3.7 to 7.1 min each on 16 vCPUs.", "Of these, the runs added for the analysis of the shells (methods run: r²SCAN) used 1.9 vCPU-hours.", "Of these, the runs added for the analysis of the band edges (methods run: r²SCAN) used 59 vCPU-minutes.", "A calculation may also rest on runs that weren't added for it."]}}